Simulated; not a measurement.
{"formula": "GeSi3", "space_group": "P-4m2", "property": "a dopant's or impurity's charge states, levels and formation energy", "of": {"defect": "Mo on Si's site", "site": ["Si", "1c", 0.5, 0.5, 0.5]}, "series": ["Guests on Si's site in GeSi3 (P-4m2)", "Mo on Si's site in different crystals"], "results": {"r²SCAN": {"method": {"name": "r²SCAN supercell at one k-point, searched from several starting structures in PBEsol, corrected for its size, and set against HSE06's band edges, with the energies of the states that are stable or nearly so from a larger supercell of 96 atoms at four k-points", "program": "VASP 6.6.1 for the supercells and the alignment of the band edges, and our DFT code for the host's permittivities, gap in HSE06 and competing phases, with our own scripts for the search, the relaxations and the size correction", "known_error": "As it's run here, against 33 measured levels of 4d and 5d metals on a site (21 in Si or Ge), this method was 0.18 eV off on average, or 14% of the gap (35% at worst), and mostly too high, where guessing mid-gap is 26% off. Any that it didn't find in the gap (5) count as at its edge. That passed our mark. For impurities of all sorts it missed our pass mark in Ge, since it lacked over a fifth of the levels and it often mistook the change from one guest to another: 29 levels were 24% of the gap off on average, and mostly too high. The tests of the method as it's run here weren't blind: the calculation, and our rules for which values count, were refined after results on those cases had been seen, though nothing was fitted to them. Formation energies were checked only for 8 interstitial 3d metals in Si, and were 0.43 eV (16%) from measured ones on average, and mostly too low.", "formation_energies": "They are VASP's, all lowered by 0.02 eV, which is our DFT code's difference from it on single points at a charge of 0, each with its own elements. That is because VASP's PAW files here are lighter."}, "values": {"host_band_gap_in_HSE06_eV": 0.92, "stable_charges": [0, -1], "transition_levels": [{"charges": "0/-1", "above_valence_band_eV": 0.85, "below_conduction_band_eV": 0.07}], "formation_energy_with_fermi_level_at_valence_band_top_eV": {"+2": 5.14, "+1": 4.67, "0": 4.17, "-1": 5.02, "-2": 6.27}, "formation_energy_with_fermi_level_in_mid_gap_eV": 4.17, "growth_for_these_energies": {"favours_the_defect": "most", "chemical_potentials_from_elements_at_0_K_eV": {"Mo": -1.41, "Si": 0.0}, "in_equilibrium_with": ["the phases into which the crystal would decompose, in its place", "elemental Si", "solid MoSi₂ from the Materials Project"]}, "unpaired_electrons": {"0": 2, "-1": 1}}, "bader_charges": {"method": "Bader's partition of r²SCAN's density in our DFT code, on VASP's structures and spins, in units of e. They are usually much smaller than formal charges.", "doubt": "For this defect, or for many in silicon, our DFT code warned of the partition, or left some electrons in basins without a nucleus. So all these charges may be far off.", "by_the_cell's_charge": {"0": {"guest": 0.29, "atom_that_it_replaces": 0.05, "nearest_neighbours": [{"element": "Si", "count": 4, "mean_charge": 0.12, "in_the_perfect_crystal": 0.17}]}, "−1": {"guest": 0.19, "atom_that_it_replaces": 0.05, "nearest_neighbours": [{"element": "Si", "count": 4, "mean_charge": 0.18, "in_the_perfect_crystal": 0.17}]}}}, "second_code": {"method": "Our DFT code repeated the stable states in r²SCAN as single points on VASP's structures and spins, with its own PAW files and its own energies of the elements. It then searched each for a lower electronic state, with the spin free and the atoms held. The structures, the band edges, any change in a larger supercell and any hydrogen-like estimate are taken from the first calculation, so those aren't checked.", "levels_above_valence_band": {"(0/−1)": {"VASP_eV": 0.85, "dft_eV": 0.85, "difference_as_percent_of_the_gap": 0.1}}, "formation_energy_from_the_elements_in_mid_gap": {"VASP_eV": 2.77, "dft_eV": 2.75, "difference_as_percent": -0.7}, "search_by_charge": {"0": "It found no state more than 0.05 eV lower.", "−1": "It found no state more than 0.05 eV lower."}}}, "HSE06": {"method": {"name": "HSE06 supercell at one k-point, with the atoms relaxed from where r²SCAN left them after a search in PBEsol, and corrected for its size, with r²SCAN's changes of energy in a larger supercell of 96 atoms at four k-points", "program": "Our DFT code, after the semilocal runs in VASP 6.6.1, with our own scripts for the search, the relaxations and the size correction", "known_error": "As it's run here, against 33 measured levels of 4d and 5d metals on a site (21 in Si or Ge), this method was 0.12 eV off on average, or 10% of the gap (32% at worst), and mostly too high, where guessing mid-gap is 26% off. Any that it didn't find in the gap (6) count as at its edge. That passed our mark. For impurities of all sorts it missed our pass mark in Ge, since it lacked over a fifth of the levels and it often mistook the change from one guest to another: 30 levels were 24% of the gap off on average, and mostly too high. The tests of the method as it's run here weren't blind: the calculation, and our rules for which values count, were refined after results on those cases had been seen, though nothing was fitted to them."}, "values": {"host_band_gap_eV": 0.91, "stable_charges": [0, -1], "transition_levels": [{"charges": "0/-1", "above_valence_band_eV": 0.87, "below_conduction_band_eV": 0.04}]}}, "DD-RSH-CAM": {"method": {"name": "DD-RSH-CAM supercell at one k-point, with the atoms relaxed from where r²SCAN left them after a search in PBEsol, and corrected for its size, with r²SCAN's changes of energy in a larger supercell of 96 atoms at four k-points", "program": "Our DFT code, after the semilocal runs in VASP 6.6.1, with our own scripts for the search, the relaxations and the size correction", "known_error": "As it's run here, against 31 measured levels of 4d and 5d metals on a site (21 in Si or Ge), this method was 0.17 eV off on average, or 13% of the gap (32% at worst), and mostly too high, where guessing mid-gap is 25% off. Any that it didn't find in the gap (6) count as at its edge. That passed our mark. It gave no value for 2 more. For impurities of all sorts it missed our pass mark in Ge, since it lacked over a fifth of the levels and it often mistook the change from one guest to another: 30 levels were 23% of the gap off on average, and mostly too high. The tests of the method as it's run here weren't blind: the calculation, and our rules for which values count, were refined after results on those cases had been seen, though nothing was fitted to them."}, "values": {"host_band_gap_eV": 0.86, "stable_charges": [0], "transition_levels": []}}}, "agreement": "The functionals r²SCAN, HSE06 and DD-RSH-CAM disagree on whether this defect can turn negative (an acceptor level): in r²SCAN and HSE06 it is stable at a charge of 0 and −1; in DD-RSH-CAM at 0. A level counts here however deep it is, and needn't dope the crystal. The one level that can be compared is (0/−1): r²SCAN and HSE06 put it 92% and 96% of the way up their gaps, and differ by 4% of the gap. These results aren't independent: the hybrids start from r²SCAN's structures and spins, or from each other's, and try no other charge, and r²SCAN takes HSE06's band edges.", "formation_energy_from_the_elements_in_mid_gap": {"about": "The guest comes from its element at 0 K, and any atom that it replaces returns to its own, so no compound limits their chemical potentials. The Fermi level is in the middle of HSE06's gap, and each method has its own lowest charge there. The elements have r²SCAN's structures and magnetic orders in each method, but for weak moments and moves worth under 0.05 eV, and any change that r²SCAN found in a larger supercell is added in each. Unless it's noted otherwise, the r²SCAN and rev-vdW-DF2 values are VASP's, shifted by our DFT code's difference from it on single points in r²SCAN. The HSE06 value comes from the same code and supercells as its levels, with no dispersion forces. The rev-vdW-DF2 value comes from single points in VASP on r²SCAN's structures and spins, at each charge within 0.5 eV of the lowest in r²SCAN. HSE06's and rev-vdW-DF2's formation energies haven't been checked against measurements. HSE06's value rests on elemental Mo, and a hybrid is poorly suited to a metal with partly filled d bands.", "r²SCAN": {"program": "VASP, shifted towards our DFT code", "charge": 0, "energy_eV": 2.75}, "HSE06": {"program": "our DFT code", "charge": 0, "energy_eV": 2.92, "by_charge_with_fermi_level_at_valence_band_top_eV": {"0": 2.92, "−1": 3.79}}, "rev-vdW-DF2": {"program": "VASP, shifted towards our DFT code", "charge": 0, "energy_eV": 3.07}, "agreement": {"on_the_sign": "they agree", "spread_eV": 0.32, "spread_as_percent_of_the_mean_size": 11}}, "explaining_quantities": {"about": "These are for the first supercell, and the charges that came out stable, except those whose energy is only an estimate. Each functional relaxes from the last one's structure, and stops once it's predicted to gain under 8 meV more (16 in r²SCAN, after its first step), so distances may be a few hundredths of an Å off its own minimum, or still the last one's. One k-point can split bonds that should be equal, by as much as 6% for a soft centre in a narrow gap, and so a splitting of that size doesn't show a real distortion. A guest's move off its site may be false too. Orbitals are Kohn–Sham ones at the supercell's one k-point, which misses the band edges, and count from that functional's own valence-band top with no correction for the cell's charge, so they aren't transition levels. The nearest atoms needn't all be bonded.", "host_band_edges_on_r²SCAN's_structure_with_the_mean_potentials_aligned": {"r²SCAN": {"valence_band_top_eV": 0.0, "conduction_band_bottom_eV": 0.57}, "HSE06": {"valence_band_top_eV": -0.23, "conduction_band_bottom_eV": 0.69}}, "host_static_permittivity_in_r²SCAN_principal_values": [12.4, 12.4, 12.4], "r²SCAN": {"moments_and_shares": "within VASP's atomic spheres", "nearest_atoms_of_the_replaced_atom_Å": {"Si": [2.36, 2.36, 2.36, 2.36]}, "by_charge": {"0": {"nearest_atoms_Å": {"Si": [2.45, 2.45, 2.46, 2.46]}, "guest_off_its_site_Å": 0.05, "largest_move_of_a_host_atom_Å": 0.13, "the_cell's_moment_μB": 2, "moment_on_the_guest_μB": 1.61, "highest_filled_orbital": {"eV": -0.36, "percent_on_the_guest": 12}, "lowest_empty_orbital": {"eV": 0.68, "percent_on_the_guest": 67}}, "-1": {"nearest_atoms_Å": {"Si": [2.41, 2.41, 2.42, 2.42]}, "guest_off_its_site_Å": 0.05, "largest_move_of_a_host_atom_Å": 0.09, "the_cell's_moment_μB": 1, "moment_on_the_guest_μB": 0.87, "highest_filled_orbital": {"eV": 0.38, "percent_on_the_guest": 70}, "lowest_empty_orbital": {"eV": 0.83, "percent_on_the_guest": 71}}}}, "HSE06": {"moments_and_shares": "Hirshfeld's and Voronoi's, in our DFT code", "nearest_atoms_of_the_replaced_atom_Å": {"Si": [2.36, 2.36, 2.36, 2.36]}, "by_charge": {"0": {"nearest_atoms_Å": {"Si": [2.44, 2.44, 2.45, 2.45]}, "guest_off_its_site_Å": 0.05, "largest_move_of_a_host_atom_Å": 0.12, "the_cell's_moment_μB": 2, "moment_on_the_guest_μB": 1.7, "highest_filled_orbital": {"eV": -0.4, "percent_on_the_guest": 6}, "lowest_empty_orbital": {"eV": 1.15, "percent_on_the_guest": 30}}, "-1": {"nearest_atoms_Å": {"Si": [2.4, 2.4, 2.41, 2.41]}, "guest_off_its_site_Å": 0.05, "largest_move_of_a_host_atom_Å": 0.08, "the_cell's_moment_μB": 1, "moment_on_the_guest_μB": 0.88, "highest_filled_orbital": {"eV": 0.29, "percent_on_the_guest": 46}, "lowest_empty_orbital": {"eV": 1.34, "percent_on_the_guest": 29}}}}, "DD-RSH-CAM": {"moments_and_shares": "Hirshfeld's and Voronoi's, in our DFT code", "nearest_atoms_of_the_replaced_atom_Å": {"Si": [2.36, 2.36, 2.36, 2.36]}, "by_charge": {"0": {"nearest_atoms_Å": {"Si": [2.43, 2.44, 2.44, 2.44]}, "guest_off_its_site_Å": 0.06, "largest_move_of_a_host_atom_Å": 0.12, "the_cell's_moment_μB": 2, "moment_on_the_guest_μB": 1.76, "highest_filled_orbital": {"eV": -0.39, "percent_on_the_guest": 6}, "lowest_empty_orbital": {"eV": 1.12, "percent_on_the_guest": 26}}}}}, "structure": {"host": {"relaxed_in": "r²SCAN", "relaxed_by": "our DFT code", "cell": {"a": 3.886, "c": 5.493}, "sites": [["Ge", "1a", 0, 0, 0], ["Si", "1c", 0.5, 0.5, 0.5], ["Si", "2g", 0, 0.5, 0.2549]], "starting_structure": "an ordered model of a disordered alloy, made by putting other elements into a structure from the Materials Project or the Crystallography Open Database and relaxing it with the learned potential PET-OMat"}, "defect_in_r²SCAN": {"supercell_vectors_Å": [[-3.886, -7.771, -5.493], [3.886, -7.771, 5.493], [-7.771, 3.886, 5.493]], "the_16_nearest_atoms_from_the_guest_by_charge_Å": {"0": [["Si", -0.01, 2.03, 1.37], ["Si", -0.01, -2.04, 1.36], ["Si", 2.0, -0.01, -1.43], ["Si", -2.0, -0.02, -1.42], ["Ge", 1.96, 1.95, 2.72], ["Ge", 1.96, -1.97, 2.72], ["Ge", -1.97, 1.94, 2.73], ["Si", 0.0, 3.89, -0.06], ["Si", 3.9, -0.01, -0.03], ["Ge", -1.97, -1.97, 2.73], ["Si", -3.91, -0.02, -0.05], ["Si", 0.01, -3.91, -0.06], ["Ge", -1.95, 1.95, -2.81], ["Ge", 1.95, 1.95, -2.81], ["Ge", 1.95, -1.97, -2.81], ["Ge", -1.96, -1.98, -2.8]], "-1": [["Si", 0.04, 2.0, 1.35], ["Si", 0.03, -2.01, 1.33], ["Si", 1.99, -0.03, -1.37], ["Si", -1.97, -0.03, -1.4], ["Ge", -1.92, 1.93, 2.74], ["Si", 0.03, 3.87, -0.05], ["Si", -3.88, -0.03, -0.04], ["Ge", -1.91, -1.98, 2.74], ["Ge", 1.98, 1.95, 2.73], ["Ge", -1.93, 1.92, -2.8], ["Ge", 1.97, -1.99, 2.73], ["Si", 0.03, -3.91, -0.05], ["Si", 3.91, -0.02, -0.02], ["Ge", 1.99, 1.91, -2.8], ["Ge", -1.93, -1.98, -2.8], ["Ge", 1.98, -1.96, -2.79]]}}}, "notes": {"on all the methods": ["Charges from +2 to −2 were calculated, in a supercell of 48 atoms whose images lie 10.3 Å apart. There, at one mean-value k-point, away from Γ, VASP relaxed 60 defect structures with PBEsol, and then, with r²SCAN, the best at each charge that the defect held. A relaxation stops, often at its first step in the second functional, once it is predicted to gain under 4 meV more in the first or 8 meV in the second (16 after its first step), and that gain is counted. One that runs out of steps may have up to 50 meV left. The size correction (after Kumagai and Oba) uses a static permittivity of 12.4. Of the structures in PBEsol, 12 began from random distortions on the reported site, at charges of 0, −1 and −2. Where PBEsol left other forms near the best there, the lowest few were relaxed in r²SCAN too. Next, five in PBEsol began from the best structure of a nearby charge. Of the forms from PBEsol, the best with the guest on its site was also relaxed in r²SCAN, however high it lay, at +2. That stage found no clearly lower state that is counted. Each of two sites of Si had its own search through the charges. The numbers here are for the site Si1, on which the defect costs least in r²SCAN, to within 0.05 eV, at a charge of 0.", "The levels on the other site are only for information, and are from r²SCAN's energies in the first supercell, counted from HSE06's valence-band top. On Si2 it costs 0.01 eV less in mid-gap, and has no level in the gap.", "Only the nearest neighbours are listed, so longer bonds may be left out.", "An element's sites are numbered in the order in which the structure lists them.", "Every value leaves out spin–orbit coupling, which in r²SCAN narrows the host's gap by 0.04 eV (7%).", "The host was relaxed with its symmetry kept. On a coarser k-mesh that both codes took, VASP's gap with the supercell's PAW files differs from our DFT code's in HSE06 by +0.010 eV (+1.1%), and in DD-RSH-CAM by +0.031 eV (+3.5%).", "DD-RSH-CAM's share of exact exchange comes from the electronic permittivity in r²SCAN, and wasn't made self-consistent. Fitted to the screening in the random-phase approximation on r²SCAN's bands, its inverse range is 1.23 Å⁻¹.", "The search can still miss a lower structure. In 91 settled defects of a random sample, twelve further random starting structures at each charge that they held lowered the least energy at some Fermi level by over 0.1 eV in 11, in r²SCAN's first supercell. The median of those falls was 0.4 eV (17% of the gap), and the largest 1.9 eV. Counting unstable charges too, 27 of 424 states fell by over 0.1 eV. This record's values include no such further random structures.", "To scale any error here, 0.1 eV is 11% of this crystal's gap in HSE06. The tests and other runs of ours that the methods' notes cite mostly used earlier builds of the programs."], "on r²SCAN": ["Aligned by the mean electrostatic potential, HSE06's valence-band top lies 0.23 eV below r²SCAN's, and its conduction-band bottom 0.12 eV above r²SCAN's, whose gap is 0.57 eV with the supercell's settings. Unless it is said below, a deep level stays put while those edges move, so its depth changes by that edge's shift.", "With r²SCAN, VASP also relaxed the states that are stable or nearly so in a larger supercell, of 96 atoms whose images lie 13.5 Å apart, and corrected them likewise. That changed their energies by +0.28 eV at +2, +0.16 eV at 0 and +0.12 eV at −1. In that cell they and the perfect crystal were last relaxed with four k-points in place of one, which by itself changed their energies by up to 0.16 eV. One more state was run in that cell, but at a charge of +1, a carrier that was held in the first cell didn't stay localised there by our test, which can be too strict, so its energy is less sure. The results include those changes, while the structures are the first cell's. Any other charge takes the change of the nearest one that was repeated. Counting from the valence-band top, the first cell alone gave (0/−1) at 0.89 eV. A still larger cell might move the formation energy by up to as much again, either way.", "At a charge of 0, with two unpaired electrons and 84% of the atoms' spin on one Mo, it has 4 Si at 2.45 Å, where Si had 4 Si at 2.36 Å. At a charge of −1, with one unpaired electron and 85% of the atoms' spin on one Mo, it has 4 Si at 2.41 Å, where Si had 4 Si at 2.36 Å.", "These energies put the crystal 8 meV per atom above its competing phases of other formulas, which is within the functional's error, so it is taken as level with them, which narrows the chemical potentials' range or fixes them.", "Where Mo has a partly filled d or f shell, its levels are less sure, since r²SCAN misplaces such a shell.", "At a charge of −2, where it isn't stable, the last carriers may be the band's own, which only so small a cell holds near the defect. The level (0/−1) lies inside r²SCAN's own conduction band, and would leave the gap if it moved with that edge to HSE06's. The level (0/−1) lies so near the conduction-band bottom that the charge −1 may not be stable.", "The chemical potentials rest on energies at 0 K in r²SCAN, by our DFT code, of the elements, the host and any competing phases, each relaxed within its symmetry and searched for lower magnetic states in small cells. Those phases were picked from lists of known and predicted crystals by earlier calculations and learned potentials' estimates, so one may have been missed. Unmeasured cells that seem to be only the host with a little of the guest weren't counted."], "on HSE06": ["Our DFT code then relaxed the perfect cell and five of the defect's structures in HSE06, on the same lattice. The perfect cell's atoms hardly moved. The valence-band top and the gap of 0.91 eV are HSE06's by our DFT code for the crystal's own cell, whose atoms were relaxed likewise, but on a k-mesh and with its symmetry kept. That narrowed the gap by 0.01 eV.", "At each structure's end our DFT code searched for a lower electronic state, with the net spin free. The atoms were held in that search, so it can miss a state that is lower only once they have moved. For the states that count it found none more than 0.03 eV lower.", "With r²SCAN, VASP also relaxed the states that are stable or nearly so in a larger supercell, of 96 atoms whose images lie 13.5 Å apart, and corrected them likewise. That changed their energies by +0.28 eV at +2, +0.16 eV at 0 and +0.12 eV at −1. In that cell they and the perfect crystal were last relaxed with four k-points in place of one, which by itself changed their energies by up to 0.16 eV. One more state was run in that cell, but at a charge of +1, a carrier that was held in the first cell didn't stay localised there by our test, which can be too strict, so its energy is less sure. HSE06 wasn't run in that cell, and its energies at those charges are given the same changes. Any other charge takes the change of the nearest one that was repeated.", "As the Fermi level rises through the gap, the defect's charge goes from 0 to −1. (0/−1) lies 0.87 eV above the valence-band top and 0.04 eV below the conduction-band bottom. No positive state was found to be stable in the gap.", "Counting from the valence-band top, the study from r²SCAN's energies, in HSE06's gap of 0.92 eV on r²SCAN's structure, has (0/−1) at 0.85 eV.", "At a charge of 0, with two unpaired electrons and 84% of the atoms' spin on one Mo, it has 4 Si at 2.45 Å, where Si had 4 Si at 2.36 Å. At a charge of −1, with one unpaired electron and 85% of the atoms' spin on one Mo, it has 4 Si at 2.40 Å, where Si had 4 Si at 2.36 Å.", "The defect's own relaxation in HSE06 gained 0.01 eV at +2, 0.01 eV at +1, 0.00 eV at 0, 0.00 eV at −1 and 0.00 eV at −2.", "Where Mo has a partly filled d or f shell, its levels are less sure, since its starting structures and spins come from semilocal functionals, and a hybrid too can misplace such a shell.", "The level (0/−1) lies so near the conduction-band bottom that the charge −1 may not be stable."], "on DD-RSH-CAM": ["Our DFT code then relaxed the perfect cell and five of the defect's structures in DD-RSH-CAM, on the same lattice. The perfect cell's atoms hardly moved. The valence-band top and the gap of 0.86 eV are DD-RSH-CAM's by our DFT code for the crystal's own cell, whose atoms were relaxed likewise, but on a k-mesh and with its symmetry kept. That narrowed the gap by 0.03 eV. DD-RSH-CAM's share of exact exchange falls from 100% at short range to 8% at long range, which is the inverse of the crystal's electronic permittivity, and is half way between at 0.4 Å.", "At each structure's end our DFT code searched for a lower electronic state, with the net spin free. The atoms were held in that search, so it can miss a state that is lower only once they have moved. For the states that count it found none more than 0.03 eV lower.", "With r²SCAN, VASP also relaxed the states that are stable or nearly so in a larger supercell, of 96 atoms whose images lie 13.5 Å apart, and corrected them likewise. That changed their energies by +0.28 eV at +2, +0.16 eV at 0 and +0.12 eV at −1. In that cell they and the perfect crystal were last relaxed with four k-points in place of one, which by itself changed their energies by up to 0.16 eV. One more state was run in that cell, but at a charge of +1, a carrier that was held in the first cell didn't stay localised there by our test, which can be too strict, so its energy is less sure. DD-RSH-CAM wasn't run in that cell, and its energies at those charges are given the same changes. Any other charge takes the change of the nearest one that was repeated.", "The defect is neutral at every Fermi level, with no level found in the gap. No positive state was found to be stable in the gap. No negative state was found to be stable in the gap (though the crossing (0/−1) lies only 0.03 eV inside the conduction band).", "Counting from the valence-band top, the study from r²SCAN's energies, in HSE06's gap of 0.9 eV, has (0/−1) at 0.85 eV. That puts (0/−1) 0.07 eV below HSE06's conduction-band bottom.", "At a charge of 0, with two unpaired electrons and 87% of the atoms' spin on one Mo, it has 4 Si at 2.44 Å, where Si had 4 Si at 2.36 Å.", "The defect's own relaxation in DD-RSH-CAM gained 0.01 eV at +2, 0.02 eV at +1, 0.01 eV at 0, 0.01 eV at −1 and 0.01 eV at −2.", "Where Mo has a partly filled d or f shell, its levels are less sure, since its starting structures and spins come from semilocal functionals, and a hybrid too can misplace such a shell."]}, "run_times": ["HSE06 single point, with a search for lower states, in our DFT code (48 atoms): 65 s on 8 vCPUs (AMD EPYC).", "HSE06 relaxation, with a search for lower states, in our DFT code, 6 runs (48 atoms): 29 to 452 s each on 8 vCPUs (AMD EPYC, Intel Xeon).", "HSE06 band edges of the host in our DFT code (4 atoms): 4 s on 16 vCPUs (AMD EPYC).", "HSE06 relaxation of the host's own cell in our DFT code (4 atoms): 11 s on 8 vCPUs (Intel Xeon).", "HSE06 band edges of the host in our DFT code (4 atoms): 14 s on 8 vCPUs (Intel Xeon).", "DD-RSH-CAM single point, with a search for lower states, in our DFT code (48 atoms): 68 s on 8 vCPUs (AMD EPYC).", "DD-RSH-CAM relaxation, with a search for lower states, in our DFT code, 6 runs (48 atoms): 33 to 609 s each on 8 vCPUs (AMD EPYC, Intel Xeon).", "DD-RSH-CAM band edges of the host in our DFT code (4 atoms): 4 s on 16 vCPUs (AMD EPYC).", "DD-RSH-CAM relaxation of the host's own cell in our DFT code (4 atoms): 11 s on 8 vCPUs (AMD EPYC).", "DD-RSH-CAM band edges of the host in our DFT code (4 atoms): 12 s on 8 vCPUs (Intel Xeon).", "HSE06 single point of a reference in our DFT code, 2 runs (1 to 2 atoms): 7 to 11 s each on 8 vCPUs (AMD EPYC).", "r²SCAN single point, with a search for lower states, in our DFT code, 3 runs (48 atoms): 38 to 80 s each on 8 vCPUs (AMD EPYC, Intel Xeon).", "r²SCAN single point of a reference in our DFT code, 2 runs (1 to 2 atoms): 3 to 4 s each on 8 vCPUs (AMD EPYC)."]}